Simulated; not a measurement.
{"formula": "Ni7Si8", "space_group": "P2/m", "property": "surface energy and work function", "of": {"face": "(1 0 0)", "termination": "half a plane of Ni, with Ni at 0.50 Å and Si at 0.70 Å beneath it as cut"}, "method": {"name": "r²SCAN on a slab", "program": "dft", "known_error": "In our r²SCAN tests, work functions were 0.2 eV too low on average and up to 0.7 (37 faces of 16 crystals), and five elements' mean surface energies within 21% of measurement; compounds' are untested."}, "notes": ["The slab has no spin, so any moment that Ni would take up at the face is left out.", "The surface stress is rough: in our test on one face of a metal, it went from 0.8 to 1.9 N/m with the mesh and the thickness.", "The cut leaves half of one plane on each side, and a face that ends in a whole plane can have very different values.", "The cut breaks 27.6 Ni–Si (2.28 to 2.42 Å), 5.0 Ni–Ni (2.35 to 2.53 Å) and 2.5 Si–Si (2.39 Å) bonds per nm², for the two new faces together.", "The slab is bare and stoichiometric. A learned potential (PET-OMat) chose its cut and starting positions, from which r²SCAN relaxed it. A reconstruction may have been missed, and no other thickness was tried."], "caution": "Some of these results are doubtful; see the notes after them.", "values": {"surface_energy_J_per_m2": 1.93, "work_function_eV": 4.69, "tensile_surface_stress_averaged_over_directions_N_per_m": -0.4, "outer_atoms_move_out_from_slab_middle_A": {"Ni": -0.15}}, "structure": {"cell": {"a": 4.695, "b": 3.648, "c": 10.921, "beta": 101.71}, "sites": [["Ni", "1a", 0, 0, 0], ["Ni", "1d", 0.5, 0, 0], ["Ni", "1f", 0, 0.5, 0.5], ["Ni", "2m", 0.3917, 0, 0.2176], ["Ni", "2n", 0.1303, 0.5, 0.2946], ["Si", "2m", 0.1374, 0, 0.8082], ["Si", "2m", 0.2593, 0, 0.4375], ["Si", "2n", 0.2716, 0.5, 0.0788], ["Si", "2n", 0.3486, 0.5, 0.6783]], "relaxed_in": "r²SCAN", "starting_structure": "a guess, made by putting other elements into another crystal's structure, and relaxing or resizing it with learned potentials", "slab": {"atoms": 90, "thickness_A": 13.8, "surface_cell": {"a": 3.65, "b": 21.84, "gamma": 90.0}}}, "ground_state": {"method": "r²SCAN", "program": "dft", "energy_above_hull_meV_per_atom": 50, "magnetic_order": "none"}, "notes_on_the_results": {"notes": ["Relaxing forms new Ni–Si bonds of 2.30 Å in place of severed ones.", "It moves Si atoms by up to 1.7 Å, so the values are of a face that has rearranged, and may no longer end as it was cut.", "Another cut of this face gives 1.97 J/m², as the mean of its two sides."]}, "run_times": {"this_property": ["The learned potential PET-OMat, first guess at the structure, which DFT may not use (15 atoms): 13 s on 4 vCPUs (AMD EPYC).", "The learned potential PET-OMat, screening and relaxations of candidate slabs, 3 runs (at most 112 atoms): from 1.7 min (1 face) to 4.8 min (15 faces) on 16 vCPUs (AMD EPYC), summing to 9.3 min.", "r²SCAN relaxation in a fixed cell, 6 runs (cell with vacuum): from 16 s (15 atoms, 80 k-points, 4 steps) to 4.2 min (90 atoms, 20 k-points, 9 steps) on 16 vCPUs (Intel Xeon), summing to 11 min.", "r²SCAN single point, 11 runs: from 21 s (15 atoms, 180 k-points, cell with vacuum) to 3.6 min (90 atoms, 45 k-points, cell with vacuum) on 16 vCPUs (Intel Xeon), summing to 15 min.", "Together these used 9.3 vCPU-hours.", "These runs were for 6 cuts of its faces together."]}}